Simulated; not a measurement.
{"formula": "C11H13N5O4", "space_group": "P2_1", "property": "spin–orbit splittings at the band edges", "method": {"name": "r²SCAN with spin–orbit coupling", "program": "dft", "known_error": "In our tests on 11 semiconductors with no atom heavier than tellurium, r²SCAN's split-off energies were typically 5% under the measured ones (in Carrier and Wei, arXiv:cond-mat/0403409), while its gaps are usually too narrow, and its spin splittings have had only one test against measurement (Sakano et al., arXiv:1205.3005)."}, "notes": ["The bands, and so the gap, were made self-consistent with spin–orbit coupling, with no atom moved.", "Coordinates of k are in the reciprocal axes of the conventional cell.", "The remaining notes are on the crystal's structure and ground state.", "In a crystal of molecules, the gap in r²SCAN+rVV10 was typically 35 to 45% narrower than by G₀W₀ in our tests."], "structure": {"cell": {"a": 5.221, "b": 9.873, "c": 11.248, "beta": 93.48}, "sites": [["C", "2a", 0.0095, 0, 0.3702], ["C", "2a", 0.0273, 0.1468, 0.4059], ["C", "2a", 0.0459, 0.9911, 0.0201], ["C", "2a", 0.0783, 0.372, 0.7999], ["C", "2a", 0.1825, 0.8243, 0.2548], ["C", "2a", 0.1877, 0.2419, 0.7479], ["C", "2a", 0.2297, 0.4269, 0.1138], ["C", "2a", 0.2669, 0.9338, 0.3443], ["C", "2a", 0.2864, 0.3557, 0.0116], ["C", "2a", 0.3839, 0.4009, 0.2185], ["C", "2a", 0.3968, 0.7455, 0.8929], ["H", "2a", 0.0862, 0.441, 0.5624], ["H", "2a", 0.1259, 0.2034, 0.3382], ["H", "2a", 0.14, 0.1559, 0.4907], ["H", "2a", 0.2048, 0.0405, 0.0687], ["H", "2a", 0.2412, 0.1631, 0.8123], ["H", "2a", 0.2249, 0.5441, 0.3205], ["H", "2a", 0.2907, 0.7352, 0.6596], ["H", "2a", 0.243, 0.6716, 0.8912], ["H", "2a", 0.3219, 0.7896, 0.1931], ["H", "2a", 0.3078, 0.8106, 0.4819], ["H", "2a", 0.3322, 0.2597, 0.6837], ["H", "2a", 0.389, 1.0074, 0.3015], ["H", "2a", 0.4603, 0.445, 0.3962], ["O", "2a", 0.0608, 0.7123, 0.3133], ["O", "2a", 0.1403, 0.4936, 0.7413], ["O", "2a", 0.2202, 0.7012, 0.5806], ["O", "2a", 0.407, 0.884, 0.4452], ["N", "2a", 0.0225, 0.5113, 0.092], ["N", "2a", 0.1054, 0.3981, 0.9253], ["N", "2a", 0.351, 0.4654, 0.3205], ["N", "2a", 0.4332, 0.8044, 0.788], ["N", "2a", 0.4756, 0.2654, 1.0025]], "relaxed_in": "r²SCAN+rVV10", "starting_structure": "a measured one from the Crystallography Open Database"}, "values": {"r²SCAN_gap_without_the_coupling_eV": 3.77, "r²SCAN_gap_with_the_coupling_eV": 3.77, "valence_top_at": "zone-boundary point k = (0, 0, 0.5)", "conduction_bottom_at": "zone-boundary point k = (0.5, 0, −0.5)", "valence_spin_splitting_meV": 0, "valence_spin_splitting_coefficient_α_eV_Å": "under 0.05", "conduction_spin_splitting_meV": 0, "conduction_spin_splitting_coefficient_α_eV_Å": "under 0.05"}, "ground_state": {"method": "r²SCAN+rVV10", "program": "dft", "energy_above_hull_meV_per_atom": 263, "magnetic_order": "none"}, "notes_on_the_results": {"notes": ["Without the coupling, neither edge is a threefold level that lies clear of the other bands, so no split-off energy is given.", "Spins at the valence edge: the band's two branches lie within 1 meV of each other. Near the zone-boundary point k = (0, 0, 0.5) they have no splitting that is linear in k, or one with a coefficient under 0.05 eV Å.", "Spins at the conduction edge: the band's two branches lie within 1 meV of each other. Near the zone-boundary point k = (0.5, 0, −0.5) they have no splitting that is linear in k, or one with a coefficient under 0.05 eV Å.", "The remaining notes are on the crystal's structure and ground state.", "Its volume ends 5% smaller than in the measured structure from which it began. The calculation leaves out thermal and zero-point expansion."]}, "run_times": {"this_property": ["r²SCAN single point, 2 runs (66 atoms): 6 s (16 k-points) and 16 s (72 k-points) on 16 vCPUs (AMD EPYC).", "r²SCAN single point with band energies, 2 runs (66 atoms, 16 k-points): 22 s (bands at 17 k-points) and 47 s (bands at 56 k-points) on 16 vCPUs (Intel Xeon).", "r²SCAN+SOC single point with band energies (66 atoms, 16 k-points, with a search for the band edges over many further k-points): 4.0 min on 16 vCPUs (Intel Xeon).", "Together these used 87 vCPU-minutes."]}}